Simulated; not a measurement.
{"formula": "ZnV2O(PO4)2", "space_group": "Pnma", "property": "band gap and magnetic moments under pressure", "method": {"name": "r²SCAN+U (U = 1 eV on V), from cells of slightly less and more volume with the shape and atoms relaxed, at 0 K", "program": "dft", "known_error": "In our tests of r²SCAN on nine mostly stiff crystals without moments, the gap's dE/d ln V was on average 1.0 eV from the measured one and its dE/dP 7 meV per GPa, though a soft crystal's error per GPa can be many times that, and those tests say nothing of a magnet's slopes."}, "notes": ["The remaining notes are on the crystal's structure and ground state.", "In our tests on oxides, the gap in r²SCAN with a U missed measured ones by 0.5 eV on average, and was about as often too wide as too narrow.", "r²SCAN+U can choose the wrong magnetic order, or give one to a crystal that really has none."], "caution": "Some of these results are doubtful; see the notes after them.", "structure": {"cell": {"a": 14.175, "b": 6.21, "c": 7.23}, "sites": [["Zn", "4c", 0.2274, 0.25, 0.0742], ["V", "4a", 0, 0, 0], ["V", "4c", 0.1233, 0.25, 0.6463], ["P", "4c", 0.3066, 0.25, 0.6122], ["P", "4c", 0.4273, 0.25, 0.1291], ["O", "4c", -0.0007, 0.25, 0.5198], ["O", "4c", 0.0493, 0.25, 0.8682], ["O", "4c", 0.234, 0.25, 0.4553], ["O", "4c", 0.247, 0.25, 0.7937], ["O", "4c", 0.4737, 0.25, 0.3217], ["O", "8d", 0.1349, 0.5381, 0.1061], ["O", "8d", 0.1432, 0.5608, 0.6188]], "relaxed_in": "r²SCAN+U (U = 1 eV on V)", "starting_structure": "a calculated one from the Materials Project"}, "values": {"gap_slope_with_pressure_meV_per_GPa": -8.6, "gap_slope_with_log_volume_eV": 0.49, "least_direct_gap_slope_with_log_volume_eV": 0.46, "log_moment_slope_with_log_volume": 0.01, "hydrostatic_bulk_modulus_GPa": 57.5}, "ground_state": {"method": "r²SCAN+U", "program": "dft", "energy_above_hull_meV_per_atom": 56, "band_gap_eV": 1.06, "magnetic_order": "ferromagnetic", "kind_of_order_is_decided_in_this_method": false}, "notes_on_the_results": {"notes": ["With 2% less and more volume (steps of 0.02 in ln V), and the shape and atoms relaxed, in the same magnetic order, the pressure changes by +1.03 and −1.27 GPa, which is a bulk modulus of 57.5 GPa. Each 1% of volume changes a by −0.06%, b by 0.08% and c by 0.98%.", "The r²SCAN+U gap changes by −8 meV when squeezed and by +11 meV when stretched, so dE/d ln V is 0.49 eV and dE/dP is −8.6 meV per GPa.", "The least direct gap changes by −8 meV when squeezed and by +11 meV when stretched, so its dE/d ln V is 0.46 eV and its dE/dP is −8.1 meV per GPa.", "The integral of the spin density's size, which is 0.31 μB per atom, changes by −0.01% when squeezed and by +0.05% when stretched, so d ln m/d ln V is 0.01. The net moment doesn't change.", "A slope of under 1 eV in the volume is within the method's error, so even its sign is unsure.", "The remaining notes are on the crystal's structure and ground state.", "The magnetic order is undecided, since the lowest states are too close to rank with confidence.", "The gap depends on the order: in r²SCAN+U and on the same k-points, another state, with opposed spins and no net moment, has a gap that is 0.17 eV wider."]}, "run_times": {"this_property": ["r²SCAN+U relaxation in a fixed cell, 8 runs (56 atoms, 64 k-points, spin-polarised): from 39 s (1 step) to 7.6 min (6 steps) on 16 vCPUs, summing to 32 min.", "r²SCAN+U single point with band energies, 3 runs (56 atoms, 64 k-points, spin-polarised): from 50 s to 65 s (both of those: bands at 34 k-points) on 16 vCPUs, summing to 3.0 min.", "Together these used 9.3 vCPU-hours."]}}